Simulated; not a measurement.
{"subject": "ZnO with La on 2.78% of the Zn sites (1.2×10²¹ cm⁻³)", "series": ["Dopants on 2.78% of the Zn sites of ZnO (1.2×10²¹ cm⁻³)", "La on Zn in ZnO"], "host": {"name": "ZnO", "space_group": "P6_3mc", "conventional_vectors_ang": {"a": [3.235, 0.0, 0.0], "b": [-1.618, 2.802, 0.0], "c": [0.0, 0.0, 5.212]}, "about": "Its lattice was relaxed beforehand in our DFT code, with r²SCAN.", "conduction_edge_at": "Γ", "valence_edge_at": "Γ"}, "cell": {"about": "One neutral dopant in a periodic cell with the undoped lattice, so the dopants form an ordered array, all of them substitutional, with no pairs, clusters or compensating defects. It doesn't show whether so much can be dissolved, or how much of it would be active in a real sample. In particular, one neutral dopant can't form a negative DX centre by taking another's electron.", "formula": "Zn35O36La", "nearest_dopants_apart_ang": 9.7, "vectors_ang": [[9.706, 0.0, 0.0], [4.853, 8.406, 0.0], [0.0, 0.0, 10.423]]}, "structure": {"method": "r²SCAN in VASP 6.6.1 (our patched build), on a k-mesh of 3×3×3, through Γ, with our own optimiser. PBEsol first relaxed 6 starts with no symmetry in a cell of 72 atoms: the dopant on its site, with its neighbours moved out or in, with a bond broken in either of two ways, and shaken. r²SCAN then relaxed the lowest few there, each with the symmetry that it nearly had, and the best once more with no symmetry and a bond stretched. A form with less symmetry is taken only if it's lower by about 0.03 eV. In r²SCAN, a dopant whose valence differs from the replaced atom's began with a moment, and unless one is given lost it, or was lower without it. A hybrid's own relaxation, which wasn't run, might trap a carrier that this leaves free.", "site": "Zn site, beside 4 O", "point_group": "3m", "keeps_the_site's_symmetry": true, "dopant's_move_ang": 0.03, "bonds_ang": ["O 2.241", "O 2.241", "O 2.241", "O 2.290"], "the_replaced_atom's_bonds_ang": ["O 1.971", "O 1.971", "O 1.971", "O 1.978"], "atoms_near_the_dopant_ang": ["La 0.000 0.000 0.000", "O -1.843 -1.064 -0.702", "O 0.000 2.128 -0.702", "O 1.843 -1.064 -0.702", "O 0.000 0.000 2.290", "O 0.000 0.000 -3.044", "Zn 1.657 2.875 0.046", "Zn -1.661 -2.873 0.046", "Zn 3.319 -0.002 0.046", "Zn 1.661 -2.873 0.046", "Zn -3.319 -0.002 0.046", "Zn -1.657 2.875 0.046", "Zn -1.696 -0.979 -2.688", "Zn 0.000 1.959 -2.688", "Zn 1.696 -0.979 -2.688", "Zn -1.664 -0.961 2.779", "Zn 0.000 1.921 2.779", "Zn 1.664 -0.961 2.779", "O 3.219 1.859 -0.585", "O 0.000 -3.717 -0.585", "O -3.219 1.859 -0.585", "O 1.600 2.786 2.014", "O -1.613 -2.779 2.014", "O 3.213 -0.008 2.014", "O 1.613 -2.779 2.014", "O -3.213 -0.008 2.014", "O -1.600 2.786 2.014"]}, "lattice_strain": {"method": "r²SCAN in VASP 6.6.1 (our patched build): the doped cell's stress, less the undoped cell's and corrected for the plane waves' cutoff and the forces left on its atoms, over the host's stiffness. This is the strain that would free the cell, to first order, averaged over the dopant's orientations. It includes the free carriers' own effect. The bands below are at the undoped lattice, and the gap's further change is the undoped host's under this strain, in r²SCAN.", "known_error": "Against measured lattices, for 17 dopants in Si, Ge, diamond, GaAs, GaSb and two oxides, the median error in the strain over the dopants' density was 0.25 Å³, or 9%, with every sign right, which passed our check. In those oxides, Nb's in SrTiO₃ was 1% too large, and Sn's in In₂O₃ 37% too small. It has no layered host.", "mean_linear_strain_percent": 0.688, "by_axis_percent": {"across c": 0.764, "along c": 0.536}, "linear_strain_over_the_dopants'_density_ang3": 5.85, "gap's_further_change_eV": -0.028}, "bands": {"method": "Each method is a self-consistent run in VASP 6.6.1 (our patched build) on the structure above, with a Gaussian smearing of 0.08 eV and no spin–orbit coupling. Our own script unfolds its orbitals by projecting them on the host's Bloch states. A doped cell's band edge is where most of the weight of the host's edge state has gone, so the dopant's own states may lie in the gap beyond it. Where the dopant splits degenerate states, an edge or valley is the mean of those that fold onto one k-point of the cell. Changes are from the same cell with no dopant, and an edge's own shift is against the mean potential at the cores of the host's atoms beyond the dopant's neighbours. A share on an atom is that of the weight within all the atoms' spheres. Carriers count as free where over half of their orbital (or 35%, if that gives a whole number of them) lies on the host's few states nearest the edge, or nearly all on its nearest dozen, and the edge itself holds some. Two filled orbitals that share one such state evenly count as one. The plane waves reach 430 eV, with the PAW files La_GW, O_GW and Zn_GW. The undoped host's Fermi surface for that many carriers comes from fine k-meshes of its primitive cell, in the same method, at 0 K, and gives the rigid bands' values. The unfolded band's shift and slope at one pair of k-points then give the values with the dopant, and those with the same carriers in a uniform background in its place. Those points lie away from the array's Bragg planes, on HSE06's surface for the nearest of 0.5, 1, 2 or 3 carriers in the cell. An ordered array also slows an orbital just by mixing in the host's states that it folds nearby, as a random alloy wouldn't. So the slope is divided by that which the same mixture of up to 14 of the nearest would have in the rigid bands. The Fermi level and the edges keep the array's repulsion between those states, except among nearly level ones, whose mean is taken. The optical mass is ne²/ε₀ωp², with ωp unscreened, so a measured plasma edge lies lower by about √ε∞. It has no enhancement by phonons. None of these functionals has the carriers' dynamical screening, which narrows a real doped crystal's gap, and only the hybrid has part of their exchange. The absorption edge is the lowest vertical transition that the carriers don't block, whether or not it's allowed, with no excitons or band tails. The band that holds no carriers is taken to shift as its edge does. The array folds host states near the conduction edge onto each other, and the dopant's self-consistent potential mixes them. The scattering potential is the root-mean-square matrix element between those that first become nearly level, about 1.05 eV from the edge and 0.60 Å⁻¹ apart, times the cell's volume. Where a second band is nearly level at the same wavevector, the mean includes the element with it too, which may be zero by symmetry. In the Born approximation the rate of scattering between them goes as its square. It isn't a mobility, and says nothing of scattering between other states. It's left out where the dopant mixes them strongly with further levels.", "known_error": "The masses missed our check against measured plasma energies: for 10 pairs of host and dopant, HSE06's median error was 32%, and the meta-GGAs' 19 to 34%. In HSE06, Mo in In₂O₃ got no mass, and counts as a miss. P in Ge was within 1%, Sn in In₂O₃ about 10% too light, C in GaAs 45% too heavy, and Nb in SrTiO₃ 65% too light. Two labs' masses for Al in ZnO themselves differ by a factor of 1.8. The rise of the absorption edge, or of the Fermi level over the valence edge, missed our check: for 10 donors in oxides and GaN, HSE06's was always above the measured one, by a median of 0.24 eV, or 82%, and the meta-GGAs' by 0.23 to 0.29 eV. It had the right order in 39 of the 41 pairs of one lab's samples that differ by over 0.05 eV. The gap's narrowing by carriers missed our check: for Si in β-Ga₂O₃ and Zn in GaAs, HSE06 gave only about 12% of that inferred from measurements, and the meta-GGAs about 5%. In our tests on F in ZnO and Al in Si, a cutoff of 620 eV with finer grids moved the meta-GGAs' change of gap, Fermi level and mass by at most 1%. For Al in 54 atoms of Si, a finer k-mesh moved HSE06's by 3%, 1% and under 1%. The array's shape matters. For 147 dopants in two shapes of cell, scaled to one concentration, r²SCAN's change of gap differed by a median of 0.012 eV (28% of it), and for one in ten by over 0.04 eV, or more than its own size. Between two shapes of cell, for 120 donors and acceptors in r²SCAN, the dopant's effect on the Fermi level differed by a median of 0.006 eV (2% of its depth), and for one in ten by over 0.04 eV (9%). Its effect on the mass differed by under 4% of the mass for nine in ten.", "HSE06, a screened hybrid": {"k_mesh": "2×2×2, shifted off Γ", "spin": "It was run without spin.", "outcome": "Each dopant gives 1 free electron to the host's conduction band, or 1.2×10²¹ cm⁻³.", "undoped_gap_eV": 2.514, "gap_change_eV": -0.061, "conduction_edge": {"shift_eV": -0.076, "weight_kept_percent": 94, "on_the_dopant_percent": 1.1}, "valence_edge": {"shift_eV": -0.015, "weight_kept_percent": 90, "on_the_dopant_percent": 0.1}, "free_electrons": {"with_the_dopant": {"fermi_level_above_the_conduction_edge_eV": 1.181, "fermi_level_above_the_valence_edge_eV": 3.634, "absorption_edge's_rise_eV": 1.261, "optical_mass_in_electron_masses": 0.44, "unscreened_plasma_energy_eV": 1.92}, "undoped_in_a_uniform_background": {"gap_change_eV": -0.136, "fermi_level_above_the_conduction_edge_eV": 1.214, "absorption_edge's_rise_eV": 1.219, "optical_mass_in_electron_masses": 0.437, "unscreened_plasma_energy_eV": 1.93}, "undoped_with_rigid_bands": {"fermi_level_above_the_conduction_edge_eV": 1.175, "absorption_edge's_rise_eV": 1.316, "optical_mass_in_electron_masses": 0.447, "optical_mass_by_axis": {"across c": 0.453, "along c": 0.435}, "unscreened_plasma_energy_eV": 1.9, "states_at_the_fermi_level_per_eV_cm3": 1.9e+21}}, "band_at_the_fermi_surface": {"slope_over_the_undoped_band's": 1.02, "with_only_the_seven_nearest_put_down_to_the_array": 1.01, "with_the_array's_own_slowing": 1.0, "weight_kept_percent": 94, "on_the_dopant_percent": 1.2, "mostly_in_its_shell": "f", "on_the_replaced_atom_when_undoped_percent": 1.3}, "scattering_potential_for_electrons_eV_ang3": 60.0}, "r²SCAN, a meta-GGA": {"k_mesh": "4×4×4, shifted off Γ", "spin": "It was run without spin.", "outcome": "Each dopant gives 1 free electron to the host's conduction band, or 1.2×10²¹ cm⁻³.", "undoped_gap_eV": 1.232, "gap_change_eV": 0.057, "conduction_edge": {"shift_eV": 0.051, "weight_kept_percent": 93, "on_the_dopant_percent": 1.1}, "valence_edge": {"shift_eV": -0.006, "weight_kept_percent": 90, "on_the_dopant_percent": 0.1}, "free_electrons": {"with_the_dopant": {"fermi_level_above_the_conduction_edge_eV": 1.179, "fermi_level_above_the_valence_edge_eV": 2.469, "absorption_edge's_rise_eV": 1.37, "optical_mass_in_electron_masses": 0.473, "unscreened_plasma_energy_eV": 1.85}, "undoped_in_a_uniform_background": {"gap_change_eV": -0.025, "fermi_level_above_the_conduction_edge_eV": 1.222, "absorption_edge's_rise_eV": 1.332, "optical_mass_in_electron_masses": 0.469, "unscreened_plasma_energy_eV": 1.86}, "undoped_with_rigid_bands": {"fermi_level_above_the_conduction_edge_eV": 1.216, "absorption_edge's_rise_eV": 1.35, "optical_mass_in_electron_masses": 0.47, "optical_mass_by_axis": {"across c": 0.477, "along c": 0.457}, "unscreened_plasma_energy_eV": 1.86, "states_at_the_fermi_level_per_eV_cm3": 2e+21}, "rigid_bands'_change_with_spin_orbit_coupling": {"fermi_level's_depth_eV": 0.001, "optical_mass_percent": 0}}, "band_at_the_fermi_surface": {"slope_over_the_undoped_band's": 0.99, "with_only_the_seven_nearest_put_down_to_the_array": 0.99, "with_the_array's_own_slowing": 0.98, "weight_kept_percent": 94, "on_the_dopant_percent": 1.4, "mostly_in_its_shell": "f", "on_the_replaced_atom_when_undoped_percent": 1.2}, "scattering_potential_for_electrons_eV_ang3": 46.0}, "TASK, a meta-GGA made for band gaps": {"k_mesh": "4×4×4, shifted off Γ", "spin": "It was run without spin.", "outcome": "Each dopant gives 1 free electron to the host's conduction band, or 1.2×10²¹ cm⁻³.", "undoped_gap_eV": 2.069, "gap_change_eV": 0.01, "conduction_edge": {"shift_eV": 0.009, "weight_kept_percent": 94, "on_the_dopant_percent": 1.3}, "valence_edge": {"shift_eV": 0.0, "weight_kept_percent": 89, "on_the_dopant_percent": 0.1}, "free_electrons": {"with_the_dopant": {"fermi_level_above_the_conduction_edge_eV": 1.112, "fermi_level_above_the_valence_edge_eV": 3.191, "absorption_edge's_rise_eV": 1.26, "optical_mass_in_electron_masses": 0.462, "unscreened_plasma_energy_eV": 1.87}, "undoped_in_a_uniform_background": {"gap_change_eV": -0.068, "fermi_level_above_the_conduction_edge_eV": 1.15, "absorption_edge's_rise_eV": 1.22, "optical_mass_in_electron_masses": 0.458, "unscreened_plasma_energy_eV": 1.88}, "undoped_with_rigid_bands": {"fermi_level_above_the_conduction_edge_eV": 1.139, "absorption_edge's_rise_eV": 1.277, "optical_mass_in_electron_masses": 0.46, "optical_mass_by_axis": {"across c": 0.467, "along c": 0.446}, "unscreened_plasma_energy_eV": 1.88, "states_at_the_fermi_level_per_eV_cm3": 2e+21}}, "band_at_the_fermi_surface": {"slope_over_the_undoped_band's": 0.99, "with_only_the_seven_nearest_put_down_to_the_array": 0.99, "with_the_array's_own_slowing": 0.98, "weight_kept_percent": 94, "on_the_dopant_percent": 1.6, "mostly_in_its_shell": "f", "on_the_replaced_atom_when_undoped_percent": 1.2}, "scattering_potential_for_electrons_eV_ang3": 57.0}, "LAK, a meta-GGA made for gaps and bonding": {"k_mesh": "4×4×4, shifted off Γ", "spin": "It was run without spin.", "outcome": "Each dopant gives 1 free electron to the host's conduction band, or 1.2×10²¹ cm⁻³.", "undoped_gap_eV": 1.465, "gap_change_eV": 0.071, "conduction_edge": {"shift_eV": 0.065, "weight_kept_percent": 94, "on_the_dopant_percent": 1.1}, "valence_edge": {"shift_eV": -0.006, "weight_kept_percent": 89, "on_the_dopant_percent": 0.1}, "free_electrons": {"with_the_dopant": {"fermi_level_above_the_conduction_edge_eV": 1.144, "fermi_level_above_the_valence_edge_eV": 2.679, "absorption_edge's_rise_eV": 1.348, "optical_mass_in_electron_masses": 0.473, "unscreened_plasma_energy_eV": 1.85}, "undoped_in_a_uniform_background": {"gap_change_eV": -0.009, "fermi_level_above_the_conduction_edge_eV": 1.185, "absorption_edge's_rise_eV": 1.309, "optical_mass_in_electron_masses": 0.469, "unscreened_plasma_energy_eV": 1.86}, "undoped_with_rigid_bands": {"fermi_level_above_the_conduction_edge_eV": 1.181, "absorption_edge's_rise_eV": 1.315, "optical_mass_in_electron_masses": 0.469, "optical_mass_by_axis": {"across c": 0.475, "along c": 0.458}, "unscreened_plasma_energy_eV": 1.86, "states_at_the_fermi_level_per_eV_cm3": 2e+21}}, "band_at_the_fermi_surface": {"slope_over_the_undoped_band's": 0.99, "with_only_the_seven_nearest_put_down_to_the_array": 0.99, "with_the_array's_own_slowing": 0.98, "weight_kept_percent": 94, "on_the_dopant_percent": 1.4, "mostly_in_its_shell": "f", "on_the_replaced_atom_when_undoped_percent": 1.2}, "scattering_potential_for_electrons_eV_ang3": 49.0}, "agreement": "The methods agree on the number of free carriers. At the undoped lattice the gap narrows in HSE06, and widens in r²SCAN and LAK, and changes by no more than 0.01 eV in TASK. Against the rigid bands', the optical mass changes by no more than 8% in HSE06, r²SCAN, TASK and LAK."}, "run_times": ["PBEsol relaxation of a doped cell in VASP, 6 runs (72 atoms): 468 to 1,446 s each on 8 vCPUs (AMD EPYC).", "r²SCAN relaxation of a doped cell in VASP, 2 runs (72 atoms): 1,704 to 6,524 s each on 32 vCPUs (AMD EPYC, Intel Xeon).", "r²SCAN bands of the doped cell in VASP (72 atoms): 899 s on 32 vCPUs (AMD EPYC).", "r²SCAN stress of the doped cell in VASP (72 atoms): 1,825 s on 16 vCPUs (Intel Xeon).", "r²SCAN stress of the undoped cell in VASP (72 atoms): 1,327 s on 16 vCPUs (AMD EPYC).", "r²SCAN bands of the undoped cell in VASP (72 atoms): 397 s on 32 vCPUs (AMD EPYC).", "r²SCAN bands of the undoped cell with carriers in a uniform background in VASP (72 atoms): 631 s on 32 vCPUs (AMD EPYC).", "TASK bands of the doped cell in VASP (72 atoms): 1,502 s on 32 vCPUs (AMD EPYC).", "TASK bands of the undoped cell in VASP (72 atoms): 701 s on 32 vCPUs (AMD EPYC).", "TASK bands of the undoped cell with carriers in a uniform background in VASP (72 atoms): 795 s on 32 vCPUs (AMD EPYC).", "LAK bands of the doped cell in VASP (72 atoms): 1,556 s on 32 vCPUs (AMD EPYC).", "LAK bands of the undoped cell in VASP (72 atoms): 556 s on 32 vCPUs (AMD EPYC).", "LAK bands of the undoped cell with carriers in a uniform background in VASP (72 atoms): 616 s on 32 vCPUs (AMD EPYC).", "HSE06 bands of the doped cell in VASP (72 atoms): 4,724 s on 32 vCPUs (AMD EPYC).", "HSE06 bands of the undoped cell in VASP (72 atoms): 3,887 s on 32 vCPUs (Intel Xeon).", "HSE06 bands of the undoped cell with carriers in a uniform background in VASP (72 atoms): 5,022 s on 32 vCPUs (AMD EPYC)."]}